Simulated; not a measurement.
{"subject": "A step of wet etching: the Si–O bond of Si(OH)₂–O in the ring Si(OH)₂O(SiH₂O)₂, attacked in water by water, helped by NH₃, with 3 further water molecules", "context": "The cluster is a free molecule that stands for one site of strained SiO₂, with no lattice to hold it. The etchant is met in ammonia and the SC-1 clean. Clusters and etchants are crossed systematically, so this needn't be a workable etch, and one step's rate isn't a film's etch rate.", "cluster_smiles": "O[Si:1]1(O)O[SiH2]O[SiH2][O:2]1", "etchant_smiles": "[OH2:3].N", "numbered_atoms": "1 is the centre, 2 leaves it, and 3 or an atom like it attacks. Protons on N, O, S and halogens are free to move, so the names are of the starting forms.", "total_charge": 0, "method": {"search": "A learned potential (OrbMol-v2), with a correction for the solvent that we fitted to DFT, searched at random for the complexes, intermediates and saddles, with protons passing directly or by way of the other molecules. It kept only paths on which the named etchant breaks the named bond, though a water may bind the centre too, and which leave the cluster's other bonds whole. So an attack by another of the molecules, on another bond or on a capping group may be faster. Most of that search ran on a quicker network that we taught to copy the potential, which then refined the lowest. All structures are closed shells, so no path by way of radicals, or of the solid's own electrons and holes, was searched.", "structures_and_vibrations": "B3LYP-D4 in PySCF, in a C-PCM continuum of water with SMD's radii (but at least 2 Å for metals), then converged the lowest candidates, followed each saddle downhill to both its ends by relaxations in short steps, and gave the vibrations, by differences of its forces. Its basis is def2-SVP on H to F, and def2-TZVP on heavier atoms without the main groups' f functions, with diffuse functions on N, chalcogens and halogens. Every structure, vibration and energy here is from DFT or beyond. ", "energies": "Final energies are single points by PySCF, in the def2-TZVPD basis with density fitting, in SMD's continuum of water at 25 °C, with SMD18's radii for Br and I and at least 2 Å for each metal. Elements past Kr have def2's scalar-relativistic core potentials, and there is no other relativity, no spin–orbit coupling and no counterpoise correction. The second continuum is C-PCM, with 1.2 times the van der Waals radii (1.32 Å for H, and at least 2.4 Å for metals) and no surface tensions. The values in a vacuum are on the same structures. There most ions with two or more negative charges don't bind their last electrons, which only the basis holds in. CCSD(T) is a composite estimate of its basis limit in a vacuum, with ωB97M-V's solvation energy added: Hartree–Fock in quadruple zeta, MP2's correlation extrapolated from triple and quadruple zeta (both by PySCF), and Psi4's DLPNO-CCSD(T) less its local MP2 in triple zeta, with its normal cut-offs, but for a tight one on pairs and looser ones on triples. The bases are jun-cc-pV(n+d)Z for H, B to F and Al to Cl, cc-pwCVnZ for the d block, and aug-cc-pwCVnZ less its highest diffuse shell for the heavier p block, with core potentials from Cu on. The d block's outer cores and the heavier p block's d shells are correlated, and other cores are frozen. On 14 small reactions of ours, the local approximation was 0.014 eV (0.6% of their mean size) from canonical CCSD(T) on average, and at most 0.04 eV (3%), and bound every complex a little too weakly.", "charges_and_bond_orders": "Charges, Wiberg's bond orders (both in intrinsic atomic orbitals) and frontier levels are ωB97M-V's in SMD. Atoms are numbered by their lines in that point's own structure, and angles are in degrees.", "free_energies": "A free energy adds to each method's energy the zero-point and thermal terms of a rigid rotor and harmonic oscillator, with Grimme's free-rotor entropy for soft modes, at 1 mol/L. Each state is the lowest arrangement that was found for it, with no symmetry number or entropy of conformers, so values are for one bond. Changes of conformer and of hydrogen bonds, the moves of protons away from an intermediate's centre or within the reactants' and products' complexes, and a metal's uptake of water are all taken to be fast.", "barriers_and_rates": "The barrier is the largest rise in free energy along the path, from the separate reactants, their complex, or any intermediate that is reached before that rise's top. B3LYP-D4, with estimated thermal terms, judges which minima off the path are so reached. But where such a minimum seemed deep enough to raise the barrier, and its way in lay within about 30 kJ/mol of that top, ωB97M-V at 25 °C settles it for all methods. Every method's barrier is along the path that is lowest by ωB97M-V, which needn't be its own lowest. Rates are Eyring's, with no tunnelling or recrossing. The continuum is that of pure water at 25 °C at every temperature, which is a rough stand-in for a hot or concentrated bath, and its own entropy is counted in the energy. Bringing molecules together costs a gas's entropy here, so a barrier from the separate reactants probably grows too fast with temperature, by roughly 15 kJ/mol in 100 K, and these rates give no reliable activation energy."}, "known_errors": "These calculations missed their check against measurements, in every method. On 31 measured rates of molecules in water, ωB97M-V's barriers are 13 kJ/mol (17%) off on average, which is over a hundredfold in rate. It orders 49 of 53 clearly different pairs of molecules' rates rightly, but its differences are about as far off as the measured ones are large. Against 19 etch rates of Si, Ge and their compounds, each taken as one site's barrier, it's 27 kJ/mol (30%) off, and orders only 16 of 21 clear pairs rightly, so it doesn't predict selectivities. Its 22 activation energies are 30 kJ/mol (51%) too low on average. No molecule tested an oxidation, fluoride's attack on Si, or any bond of Si or Ge but Si–O, and nothing tested HfO₂, ZrO₂, a low-k film or any III–V compound but AlN. For Si–O bonds, ωB97M-V's barriers are 13 kJ/mol (19%) too high on average for four methylsiloxanes with H₃O⁺ and OH⁻, but 30 (30%) too low against six etch rates of silica. Water's own path also runs in such a bath, so a barrier above water's doesn't mean that this etchant slows the step. In our own tests, three new searches in place of the one, with an earlier and less thorough way of following them up, moved 102 barriers by 4 kJ/mol (6%) on average, 13 of them by over 10, and by at most 26. Converging and vibrating the structures again in a triple-zeta basis on every atom moved 21 smaller cases' barriers by 1.2 kJ/mol (1.4%) on average, and by at most 4. The forces leave out the grid's response. Adding it, on a finer grid, moved 34 structures' free energies by 0.3 kJ/mol on average (0.4% of a typical barrier), and by at most 3.", "separate_reactants": {"about": "The zero of every level is the cluster alone at 1 mol/L, and the etchant together with its waters at 1 mol/L, each in the continuum.", "cluster": {"centre": "Si2", "centre's_charge": 1.96, "centre's_neighbours": [{"atoms": "Si2–O8", "group": "O(Si), which leaves", "length_ang": 1.639, "bond_order": 0.71, "charge": -1.02, "hydrogen_bonds_accepted": 0}, {"atoms": "Si2–O1", "group": "OH", "length_ang": 1.625, "bond_order": 0.77, "charge": -0.91, "hydrogen_bonds_accepted": 0, "angle_from_the_leaving_atom": 112}, {"atoms": "Si2–O3", "group": "OH", "length_ang": 1.625, "bond_order": 0.77, "charge": -0.91, "hydrogen_bonds_accepted": 0, "angle_from_the_leaving_atom": 112}, {"atoms": "Si2–O4", "group": "O(Si)", "length_ang": 1.639, "bond_order": 0.71, "charge": -1.02, "hydrogen_bonds_accepted": 0, "angle_from_the_leaving_atom": 106}], "highest_filled_eV": -10.869, "lowest_empty_eV": 0.649}, "etchant_with_its_waters": {"molecules": "NH₃ + 4 H₂O", "highest_filled_eV": -10.638, "imaginary_modes_counted_as_real_per_cm": ["34i"]}}, "mechanism": "associative: the centre takes a new group, and the bond breaks afterwards", "lowest_path_found": [{"point": "the reactants' complex", "molecules": "Si₃H₅O₅⁻ + NH₄⁺ + 4 H₂O", "free_energy_at_25_C_kJ_per_mol": {"ωB97M-V": 19.4, "PBE0-D3(BJ)": 11.0, "r²SCAN-D4": 6.8, "LC-ωPBE-D3(BJ)": 19.0, "ωB97M-V in C-PCM": 23.9}, "energy_without_thermal_terms_by_ωB97M-V_kJ_per_mol": -59.9, "centre": "Si2", "centre's_charge": 1.87, "centre's_neighbours": [{"atoms": "Si2–O8", "group": "O(Si), which leaves", "length_ang": 1.657, "bond_order": 0.68, "charge": -1.02, "hydrogen_bonds_accepted": 0}, {"atoms": "Si2–O1", "group": "O", "length_ang": 1.58, "bond_order": 0.98, "charge": -1.08, "hydrogen_bonds_accepted": 2, "angle_from_the_leaving_atom": 114}, {"atoms": "Si2–O3", "group": "OH", "length_ang": 1.641, "bond_order": 0.75, "charge": -0.94, "hydrogen_bonds_accepted": 0, "angle_from_the_leaving_atom": 105}, {"atoms": "Si2–O4", "group": "O(Si)", "length_ang": 1.682, "bond_order": 0.62, "charge": -1.02, "hydrogen_bonds_accepted": 1, "angle_from_the_leaving_atom": 104}]}, {"point": "saddle 1", "what": "Between the two ends of its descents, Si2–O9 forms and H23 moves from O9 to N10.", "unstable_mode_per_cm": "60i", "that_mode_mostly_changes": ["N10–H23", "Si2–O9"], "free_energy_at_25_C_kJ_per_mol": {"ωB97M-V": 50.0, "PBE0-D3(BJ)": 49.0, "r²SCAN-D4": 41.5, "LC-ωPBE-D3(BJ)": 49.7, "ωB97M-V in C-PCM": 56.4}, "energy_without_thermal_terms_by_ωB97M-V_kJ_per_mol": -20.3, "centre": "Si2", "centre's_charge": 1.87, "centre's_neighbours": [{"atoms": "Si2–O8", "group": "O(Si), which leaves", "length_ang": 1.664, "bond_order": 0.66, "charge": -1.02, "hydrogen_bonds_accepted": 0}, {"atoms": "Si2–O1", "group": "OH", "length_ang": 1.661, "bond_order": 0.71, "charge": -0.9, "hydrogen_bonds_accepted": 1, "angle_from_the_leaving_atom": 117}, {"atoms": "Si2–O3", "group": "OH", "length_ang": 1.662, "bond_order": 0.73, "charge": -0.91, "hydrogen_bonds_accepted": 0, "angle_from_the_leaving_atom": 119}, {"atoms": "Si2–O4", "group": "O(Si)", "length_ang": 1.714, "bond_order": 0.59, "charge": -1.03, "hydrogen_bonds_accepted": 0, "angle_from_the_leaving_atom": 97}, {"atoms": "Si2–O9", "group": "OH₂", "length_ang": 2.022, "bond_order": 0.34, "charge": -0.75, "hydrogen_bonds_accepted": 0, "angle_from_the_leaving_atom": 82}], "other_changing_bonds": [{"atoms": "O9–H23", "length_ang": 1.082, "bond_order": 0.57}, {"atoms": "N10–H23", "length_ang": 1.489, "bond_order": 0.28}]}, {"point": "intermediate 1", "what": "an adduct", "molecules": "Si₃H₇O₆⁻ + NH₄⁺ + 3 H₂O", "free_energy_at_25_C_kJ_per_mol": {"ωB97M-V": 33.3, "PBE0-D3(BJ)": 32.1, "r²SCAN-D4": 26.6, "LC-ωPBE-D3(BJ)": 29.6, "ωB97M-V in C-PCM": 39.2}, "energy_without_thermal_terms_by_ωB97M-V_kJ_per_mol": -43.4, "centre": "Si2", "centre's_charge": 1.85, "centre's_neighbours": [{"atoms": "Si2–O8", "group": "O(Si), which leaves", "length_ang": 1.679, "bond_order": 0.65, "charge": -1.02, "hydrogen_bonds_accepted": 0}, {"atoms": "Si2–O1", "group": "OH", "length_ang": 1.699, "bond_order": 0.66, "charge": -0.89, "hydrogen_bonds_accepted": 1, "angle_from_the_leaving_atom": 118}, {"atoms": "Si2–O3", "group": "OH", "length_ang": 1.69, "bond_order": 0.68, "charge": -0.88, "hydrogen_bonds_accepted": 1, "angle_from_the_leaving_atom": 122}, {"atoms": "Si2–O4", "group": "O(Si)", "length_ang": 1.784, "bond_order": 0.54, "charge": -1.04, "hydrogen_bonds_accepted": 0, "angle_from_the_leaving_atom": 94}, {"atoms": "Si2–O12", "group": "OH", "length_ang": 1.776, "bond_order": 0.53, "charge": -0.86, "hydrogen_bonds_accepted": 2, "angle_from_the_leaving_atom": 87}]}, {"point": "saddle 2", "what": "Between the two ends of its descents, Si2–O8 breaks.", "unstable_mode_per_cm": "194i", "that_mode_mostly_changes": ["Si2–O8"], "free_energy_at_25_C_kJ_per_mol": {"ωB97M-V": 50.4, "PBE0-D3(BJ)": 46.9, "r²SCAN-D4": 40.9, "LC-ωPBE-D3(BJ)": 50.3, "ωB97M-V in C-PCM": 53.0}, "energy_without_thermal_terms_by_ωB97M-V_kJ_per_mol": -24.7, "centre": "Si2", "centre's_charge": 1.89, "centre's_neighbours": [{"atoms": "Si2–O8", "group": "O(Si), which leaves", "length_ang": 2.243, "bond_order": 0.25, "charge": -1.05, "hydrogen_bonds_accepted": 1}, {"atoms": "Si2–O1", "group": "OH", "length_ang": 1.66, "bond_order": 0.71, "charge": -0.88, "hydrogen_bonds_accepted": 1, "angle_from_the_leaving_atom": 80}, {"atoms": "Si2–O3", "group": "OH", "length_ang": 1.694, "bond_order": 0.64, "charge": -0.89, "hydrogen_bonds_accepted": 1, "angle_from_the_leaving_atom": 172}, {"atoms": "Si2–O4", "group": "O(Si)", "length_ang": 1.643, "bond_order": 0.69, "charge": -1.01, "hydrogen_bonds_accepted": 0, "angle_from_the_leaving_atom": 88}, {"atoms": "Si2–O12", "group": "OH", "length_ang": 1.655, "bond_order": 0.73, "charge": -0.91, "hydrogen_bonds_accepted": 0, "angle_from_the_leaving_atom": 81}]}, {"point": "the products' complex", "molecules": "Si₃H₇O₆⁻ + NH₄⁺ + 3 H₂O", "free_energy_at_25_C_kJ_per_mol": {"ωB97M-V": 9.9, "PBE0-D3(BJ)": -1.9, "r²SCAN-D4": -6.7, "LC-ωPBE-D3(BJ)": 7.6, "ωB97M-V in C-PCM": 14.7}, "energy_without_thermal_terms_by_ωB97M-V_kJ_per_mol": -60.4, "centre": "Si2", "centre's_charge": 1.93, "centre's_neighbours": [{"atoms": "Si2–O8", "group": "O(Si), which leaves", "length_ang": 3.492, "bond_order": 0, "charge": -1.06, "hydrogen_bonds_accepted": 2}, {"atoms": "Si2–O1", "group": "OH", "length_ang": 1.621, "bond_order": 0.78, "charge": -0.94, "hydrogen_bonds_accepted": 1}, {"atoms": "Si2–O3", "group": "OH", "length_ang": 1.642, "bond_order": 0.73, "charge": -0.91, "hydrogen_bonds_accepted": 1}, {"atoms": "Si2–O4", "group": "O(Si)", "length_ang": 1.629, "bond_order": 0.71, "charge": -1.02, "hydrogen_bonds_accepted": 0}, {"atoms": "Si2–O12", "group": "OH", "length_ang": 1.638, "bond_order": 0.75, "charge": -0.91, "hydrogen_bonds_accepted": 0}]}], "barrier": {"at_25_C_kJ_per_mol": {"ωB97M-V": 50.4, "PBE0-D3(BJ)": 49.0, "r²SCAN-D4": 41.5, "LC-ωPBE-D3(BJ)": 50.3, "ωB97M-V in C-PCM": 56.4}, "range_over_the_methods_kJ_per_mol": 14.9, "that_range_as_percent_of_ωB97M-V's_barrier": 30, "by_ωB97M-V_it_runs": "from the separate reactants to saddle 2", "its_parts_by_ωB97M-V_kJ_per_mol": {"energy_in_a_vacuum": -21.2, "the_continuum": -3.5, "zero_point_energy": 16.6, "thermal_enthalpy": -4.0, "minus_T_times_entropy": 62.5}, "the_same_rise_by_the_structures'_B3LYP-D4_kJ_per_mol": 45.5}, "rates": [{"celsius": 25, "barrier_by_ωB97M-V_kJ_per_mol": 50.4, "log10_of_the_rate_per_second_with_1_mol_per_L_of_etchant": {"ωB97M-V": 4.0, "PBE0-D3(BJ)": 4.2, "r²SCAN-D4": 5.5, "LC-ωPBE-D3(BJ)": 4.0, "ωB97M-V in C-PCM": 2.9}, "log10_of_the_dilute_rate_constant_from_the_separate_reactants_by_ωB97M-V_L_per_mol_s": 4.0}, {"celsius": 80, "barrier_by_ωB97M-V_kJ_per_mol": 62.2, "log10_of_the_rate_per_second_with_1_mol_per_L_of_etchant": {"ωB97M-V": 3.7, "PBE0-D3(BJ)": 3.9, "r²SCAN-D4": 5.0, "LC-ωPBE-D3(BJ)": 3.7, "ωB97M-V in C-PCM": 2.8}}], "another_path": {"mechanism": "associative: the centre takes a new group, and the bond breaks afterwards", "points": ["the reactants' complex", {"point": "saddle 3", "what": "Between the two ends of its descents, Si2–O9 forms and H14 moves from N10 to O1.", "unstable_mode_per_cm": "112i", "that_mode_mostly_changes": ["Si2–O9"], "free_energy_at_25_C_kJ_per_mol": {"ωB97M-V": 53.3, "PBE0-D3(BJ)": 54.1, "r²SCAN-D4": 47.3, "LC-ωPBE-D3(BJ)": 55.0, "ωB97M-V in C-PCM": 54.8}, "energy_without_thermal_terms_by_ωB97M-V_kJ_per_mol": -14.4, "centre": "Si2", "centre's_charge": 1.88, "centre's_neighbours": [{"atoms": "Si2–O8", "group": "O(Si), which leaves", "length_ang": 1.65, "bond_order": 0.69, "charge": -1.01, "hydrogen_bonds_accepted": 0}, {"atoms": "Si2–O1", "group": "OH", "length_ang": 1.644, "bond_order": 0.73, "charge": -0.89, "hydrogen_bonds_accepted": 2, "angle_from_the_leaving_atom": 116}, {"atoms": "Si2–O3", "group": "OH", "length_ang": 1.651, "bond_order": 0.74, "charge": -0.91, "hydrogen_bonds_accepted": 0, "angle_from_the_leaving_atom": 118}, {"atoms": "Si2–O4", "group": "O(Si)", "length_ang": 1.696, "bond_order": 0.63, "charge": -1.03, "hydrogen_bonds_accepted": 0, "angle_from_the_leaving_atom": 100}, {"atoms": "Si2–O9", "group": "OH₂", "length_ang": 2.255, "bond_order": 0.23, "charge": -0.74, "hydrogen_bonds_accepted": 0, "angle_from_the_leaving_atom": 80}], "other_changing_bonds": [{"atoms": "O1–H14", "length_ang": 1.047, "bond_order": 0.62}, {"atoms": "N10–H14", "length_ang": 1.572, "bond_order": 0.23}]}, {"point": "intermediate 2", "what": "an adduct", "molecules": "Si₃H₈O₆ + NH₃ + 3 H₂O", "free_energy_at_25_C_kJ_per_mol": {"ωB97M-V": 41.9, "PBE0-D3(BJ)": 38.4, "r²SCAN-D4": 31.5, "LC-ωPBE-D3(BJ)": 40.5, "ωB97M-V in C-PCM": 40.8}, "energy_without_thermal_terms_by_ωB97M-V_kJ_per_mol": -25.8, "centre": "Si2", "centre's_charge": 1.87, "centre's_neighbours": [{"atoms": "Si2–O8", "group": "O(Si), which leaves", "length_ang": 1.751, "bond_order": 0.57, "charge": -1.03, "hydrogen_bonds_accepted": 0}, {"atoms": "Si2–O1", "group": "OH", "length_ang": 1.683, "bond_order": 0.68, "charge": -0.88, "hydrogen_bonds_accepted": 1, "angle_from_the_leaving_atom": 92}, {"atoms": "Si2–O3", "group": "OH", "length_ang": 1.682, "bond_order": 0.68, "charge": -0.88, "hydrogen_bonds_accepted": 1, "angle_from_the_leaving_atom": 92}, {"atoms": "Si2–O4", "group": "O(Si)", "length_ang": 1.668, "bond_order": 0.66, "charge": -1.02, "hydrogen_bonds_accepted": 0, "angle_from_the_leaving_atom": 95}, {"atoms": "Si2–O9", "group": "OH₂", "length_ang": 1.849, "bond_order": 0.44, "charge": -0.74, "hydrogen_bonds_accepted": 0, "angle_from_the_leaving_atom": 178}], "imaginary_modes_counted_as_real_per_cm": ["22i"]}, {"point": "saddle 4", "what": "Between the two ends of its descents, H23 moves from O9 to N10.", "unstable_mode_per_cm": "417i", "that_mode_mostly_changes": ["N10–H23", "O9–H23"], "free_energy_at_25_C_kJ_per_mol": {"ωB97M-V": 42.3, "PBE0-D3(BJ)": 37.1, "r²SCAN-D4": 29.0, "LC-ωPBE-D3(BJ)": 39.3, "ωB97M-V in C-PCM": 41.9}, "energy_without_thermal_terms_by_ωB97M-V_kJ_per_mol": -24.5, "centre": "Si2", "centre's_charge": 1.86, "centre's_neighbours": [{"atoms": "Si2–O8", "group": "O(Si), which leaves", "length_ang": 1.76, "bond_order": 0.56, "charge": -1.04, "hydrogen_bonds_accepted": 0}, {"atoms": "Si2–O1", "group": "OH", "length_ang": 1.686, "bond_order": 0.67, "charge": -0.88, "hydrogen_bonds_accepted": 1, "angle_from_the_leaving_atom": 92}, {"atoms": "Si2–O3", "group": "OH", "length_ang": 1.686, "bond_order": 0.68, "charge": -0.88, "hydrogen_bonds_accepted": 1, "angle_from_the_leaving_atom": 91}, {"atoms": "Si2–O4", "group": "O(Si)", "length_ang": 1.671, "bond_order": 0.66, "charge": -1.02, "hydrogen_bonds_accepted": 0, "angle_from_the_leaving_atom": 95}, {"atoms": "Si2–O9", "group": "OH₂", "length_ang": 1.822, "bond_order": 0.47, "charge": -0.77, "hydrogen_bonds_accepted": 0, "angle_from_the_leaving_atom": 178}], "other_changing_bonds": [{"atoms": "O9–H23", "length_ang": 1.139, "bond_order": 0.49}, {"atoms": "N10–H23", "length_ang": 1.379, "bond_order": 0.36}]}, "intermediate 1", "saddle 2", "the products' complex"], "barrier_at_25_C_kJ_per_mol": {"ωB97M-V": 53.3, "PBE0-D3(BJ)": 54.1, "r²SCAN-D4": 47.3, "LC-ωPBE-D3(BJ)": 55.0, "ωB97M-V in C-PCM": 54.8}}, "net_reaction": {"about": "That bond's reaction with the neutral reagent, between separate molecules in the continuum with no explicit water, each at 1 mol/L but for water, which is pure. Against eight measured equilibria, ωB97M-V's net reactions are 28 kJ/mol (109%) too favourable for the four in which HF replaces a borate's OH, and 6 (47%) off on average for the rest.", "smiles": "O + O[Si]1(O)O[SiH2]O[SiH2]O1 >> O[SiH2]O[SiH2]O[Si](O)(O)O", "free_energy_at_25_C_kJ_per_mol": {"ωB97M-V": 13.3, "PBE0-D3(BJ)": 10.5, "r²SCAN-D4": 8.9, "LC-ωPBE-D3(BJ)": 15.4, "CCSD(T)": 15.5, "ωB97M-V in C-PCM": 12.3}, "energy_without_thermal_terms_by_ωB97M-V_kJ_per_mol": -15.0}, "starts_in_the_search": 10126, "series": ["Si(OH)₂ in a ring of O and SiH₂, in which what changes is the ring's size", "Si(OH)₂–O in the ring Si(OH)₂O(SiH₂O)₂ with each etchant"], "structures_ang": {"the separate cluster": ["O 1.630 1.634 1.408", "Si 0.317 0.715 1.139", "O -0.512 0.855 2.529", "O 0.708 -0.841 0.806", "Si 0.437 -1.855 -0.472", "O -0.431 -0.987 -1.577", "Si -1.015 0.557 -1.584", "O -0.547 1.238 -0.152", "H 2.289 1.741 0.706", "H -1.347 0.377 2.639", "H -0.353 -3.014 -0.019", "H 1.727 -2.257 -1.061", "H -0.416 1.307 -2.703", "H -2.487 0.531 -1.656"], "the reactants' complex": ["O -0.276 -1.318 0.878", "Si -1.162 -0.012 0.815", "O -2.396 -0.047 -0.267", "O -0.204 1.321 0.445", "Si 0.149 2.730 1.218", "O -0.760 2.774 2.596", "Si -1.825 1.696 3.256", "O -1.877 0.399 2.251", "O 0.093 -2.696 -1.329", "N 2.352 -0.852 0.823", "O -1.458 -0.943 -2.689", "O 0.541 1.007 -2.356", "O 2.320 -1.130 -2.022", "H 2.549 -0.900 -0.201", "H -2.175 -0.373 -1.173", "H -0.210 3.875 0.357", "H 1.581 2.757 1.578", "H -1.335 1.283 4.586", "H -3.158 2.323 3.345", "H 2.908 -1.554 1.319", "H -0.079 -2.239 -0.444", "H 2.592 0.078 1.179", "H -0.084 -3.639 -1.196", "H 1.300 -1.041 0.945", "H -2.005 -1.266 -3.421", "H -0.948 -1.721 -2.348", "H -0.196 0.419 -2.630", "H 0.340 1.213 -1.422", "H 1.786 -0.321 -2.203", "H 1.635 -1.821 -1.890"], "saddle 1": ["O -0.257 0.819 1.426", "Si 0.524 -0.647 1.463", "O 1.561 -1.043 2.700", "O -0.800 -1.449 2.200", "Si -1.926 -2.540 1.797", "O -1.641 -3.017 0.233", "Si -0.392 -2.585 -0.756", "O 0.555 -1.530 0.053", "O 2.127 0.249 0.618", "N 1.861 0.684 -1.902", "O 0.596 3.107 0.191", "O -0.844 2.223 -1.986", "O -2.490 0.972 -0.192", "H 0.950 1.119 -2.086", "H 2.478 -0.768 2.567", "H -1.845 -3.731 2.673", "H -3.285 -1.956 1.858", "H -0.941 -1.944 -1.970", "H 0.395 -3.786 -1.106", "H -1.761 0.830 0.459", "H 2.426 1.077 1.027", "H 1.896 -0.191 -2.429", "H 2.026 0.444 -0.441", "H 2.576 1.300 -2.296", "H 1.536 3.154 -0.038", "H 0.186 1.602 1.018", "H 0.136 2.900 -0.659", "H -1.331 2.856 -2.535", "H -1.529 1.763 -1.437", "H -2.787 0.087 -0.449"], "intermediate 1": ["O 1.223 -1.587 0.997", "Si 1.035 -0.002 0.416", "O 2.388 0.939 0.041", "O 1.080 0.626 2.085", "Si 0.062 1.196 3.200", "O -1.430 1.392 2.494", "Si -1.835 1.111 0.919", "O -0.525 0.551 0.134", "O 0.204 1.050 -3.235", "N -1.351 -1.942 -1.685", "O -1.205 -2.955 0.956", "O 1.019 -0.620 -1.248", "O 2.143 2.763 -2.076", "H 1.404 -1.595 1.949", "H 2.700 1.434 0.814", "H 0.508 2.514 3.711", "H -0.097 0.254 4.334", "H -2.282 2.377 0.299", "H -2.918 0.104 0.878", "H -0.689 1.337 -2.995", "H 0.476 0.434 -2.506", "H -1.507 -2.391 -0.756", "H -2.094 -1.264 -1.875", "H -1.345 -2.652 -2.424", "H -1.777 -2.504 1.595", "H -0.332 -2.503 1.034", "H -0.419 -1.450 -1.633", "H 1.832 -1.074 -1.511", "H 1.449 2.304 -2.595", "H 2.282 2.152 -1.319"], "saddle 2": ["O 0.427 -1.380 0.026", "Si -0.454 -0.385 -0.968", "O -1.786 -1.429 -1.035", "O -0.047 -0.355 -2.560", "Si 0.720 0.442 -3.762", "O 1.998 1.264 -3.142", "Si 2.469 1.471 -1.555", "O 1.320 0.929 -0.574", "O -1.058 0.575 3.217", "N 1.326 1.542 2.063", "O -3.126 -2.553 1.065", "O -1.241 0.954 -0.396", "O -0.793 -2.024 2.463", "H 1.286 -0.970 0.220", "H -2.467 -1.177 -1.675", "H 1.203 -0.549 -4.745", "H -0.212 1.400 -4.398", "H 3.756 0.740 -1.402", "H 2.734 2.924 -1.380", "H 0.428 1.211 2.491", "H -1.825 0.926 2.739", "H -2.665 -2.172 0.276", "H 1.347 1.312 1.022", "H 1.413 2.555 2.195", "H -3.269 -3.486 0.846", "H 2.113 1.084 2.533", "H -0.277 -1.857 1.643", "H -0.628 1.698 -0.289", "H -1.021 -0.387 2.969", "H -1.670 -2.303 2.111"], "the products' complex": ["O -1.256 1.050 -0.697", "Si -1.533 -0.545 -0.804", "O -1.142 -1.349 0.573", "O -0.656 -1.249 -1.982", "Si 0.752 -1.341 -2.817", "O 1.534 0.089 -2.805", "Si 2.130 1.323 -1.856", "O 1.179 1.646 -0.609", "O 1.411 -2.372 0.998", "N 1.533 0.426 1.761", "O -2.278 2.341 1.499", "O -3.131 -0.670 -1.142", "O -1.197 0.205 2.774", "H -0.250 1.343 -0.674", "H -1.240 -0.858 1.432", "H 1.596 -2.383 -2.188", "H 0.429 -1.686 -4.216", "H 3.487 0.889 -1.413", "H 2.279 2.469 -2.793", "H 0.644 0.470 2.290", "H 1.837 -2.617 0.162", "H -3.244 2.393 1.439", "H 1.724 -0.572 1.550", "H 1.430 0.954 0.837", "H -1.986 1.949 0.641", "H 2.293 0.821 2.321", "H -1.684 1.011 2.464", "H -3.547 -1.544 -1.113", "H 0.488 -2.135 0.754", "H -1.601 -0.056 3.616"], "saddle 3": ["O -0.412 0.867 -0.404", "Si 0.117 0.440 1.092", "O -0.248 1.430 2.363", "O 1.767 0.807 0.949", "Si 3.140 -0.036 0.711", "O 2.763 -1.645 0.836", "Si 1.325 -2.367 1.202", "O 0.207 -1.183 1.380", "O -2.063 -0.038 1.411", "N 1.285 1.974 -2.062", "O -2.947 1.896 -0.473", "O -2.650 -2.334 0.029", "O -1.153 -1.264 -1.994", "H 0.287 1.319 -1.040", "H 0.516 1.947 2.662", "H 4.136 0.307 1.748", "H 3.688 0.212 -0.640", "H 1.452 -3.111 2.471", "H 0.938 -3.263 0.094", "H -2.287 -0.894 0.966", "H -2.614 0.631 0.955", "H 0.825 2.378 -2.881", "H 1.828 2.723 -1.625", "H 1.960 1.287 -2.408", "H -2.950 2.819 -0.178", "H -1.994 1.663 -0.578", "H -2.186 -3.109 0.382", "H -2.126 -2.060 -0.765", "H -1.692 -0.935 -2.729", "H -0.909 -0.461 -1.473"], "intermediate 2": ["O 0.054 -1.086 -0.726", "Si -0.018 -0.207 0.707", "O 1.395 0.241 1.502", "O -1.488 0.443 1.152", "Si -2.823 0.077 2.016", "O -2.592 -1.391 2.733", "Si -1.262 -2.379 2.632", "O -0.174 -1.656 1.676", "O 0.209 1.326 -0.302", "N -1.779 1.854 -1.869", "O 2.373 1.564 -1.846", "O 3.848 0.552 0.252", "O 1.148 -0.524 -3.173", "H -1.499 2.357 -2.715", "H 1.609 -0.379 2.215", "H -3.035 1.100 3.061", "H -3.994 -0.003 1.116", "H -1.693 -3.679 2.069", "H -0.724 -2.574 3.998", "H 0.735 -0.775 -2.311", "H 1.044 1.428 -0.848", "H -2.232 0.989 -2.174", "H -0.608 1.554 -0.948", "H -2.496 2.420 -1.408", "H 1.684 -1.289 -3.430", "H -0.026 -2.040 -0.579", "H 3.032 1.181 -1.221", "H 2.995 0.413 0.728", "H 4.213 -0.337 0.126", "H 2.103 0.819 -2.433"], "saddle 4": ["O -0.138 -0.902 -0.933", "Si 0.009 -0.327 0.645", "O 1.519 -0.242 1.390", "O -1.340 0.357 1.356", "Si -2.653 -0.040 2.236", "O -2.563 -1.644 2.614", "Si -1.374 -2.722 2.188", "O -0.268 -1.932 1.313", "O 0.351 1.327 -0.039", "N -1.595 2.380 -1.242", "O 2.444 1.644 -1.731", "O 3.889 0.038 -0.008", "O 0.815 0.058 -3.305", "H -2.238 1.660 -1.582", "H 1.688 -1.028 1.931", "H -2.675 0.750 3.485", "H -3.879 0.200 1.445", "H -2.001 -3.813 1.407", "H -0.781 -3.271 3.430", "H 0.443 -0.330 -2.474", "H 1.150 1.440 -0.623", "H -2.130 3.002 -0.631", "H -0.526 1.812 -0.583", "H -1.298 2.929 -2.053", "H 1.207 -0.689 -3.781", "H -0.328 -1.851 -0.965", "H 3.074 1.055 -1.255", "H 3.060 -0.094 0.512", "H 4.124 -0.843 -0.334", "H 2.015 1.077 -2.413"]}, "run_times": ["search by a learned potential (OrbMol-v2) plus a model of solvation (30 atoms): 725 s on 32 vCPUs (Intel Xeon).", "convergence of saddles, with the descents to their ends, by B3LYP-D4 in C-PCM water, in PySCF, 4 runs (30 atoms): 676 to 1,290 s each on 16 vCPUs (AMD EPYC, Intel Xeon).", "relaxation of the lowest candidates by B3LYP-D4 in C-PCM water, in PySCF, 4 runs (30 atoms): 457 to 617 s each on 16 vCPUs (AMD EPYC, Intel Xeon).", "vibrations by B3LYP-D4 in C-PCM water, in PySCF, 8 runs (30 atoms): 623 to 1,049 s each on 32 vCPUs (AMD EPYC, Intel Xeon).", "def2-TZVPD single points in PySCF, in four functionals in SMD water, and in ωB97M-V also in C-PCM and a vacuum, 9 runs (30 atoms): 735 to 977 s each on 8 vCPUs (AMD EPYC, Intel Xeon).", "search by a learned potential (OrbMol-v2) plus a model of solvation, 3 runs (14 to 17 atoms): 96 to 433 s each on 16 vCPUs (AMD EPYC, Intel Xeon).", "relaxation of the lowest candidates by B3LYP-D4 in C-PCM water, in PySCF, 2 runs (14 to 17 atoms): 115 to 263 s each on 8 vCPUs (AMD EPYC, Intel Xeon).", "vibrations by B3LYP-D4 in C-PCM water, in PySCF, 2 runs (14 to 17 atoms): 163 to 214 s each on 16 vCPUs (AMD EPYC).", "relaxation of the lowest candidates by B3LYP-D4 in C-PCM water, in PySCF, 2 runs (3 to 16 atoms): 17 to 155 s each on 4 vCPUs (AMD EPYC).", "vibrations by B3LYP-D4 in C-PCM water, in PySCF, 2 runs (3 to 16 atoms): 7 to 267 s each on 4 vCPUs (AMD EPYC).", "search by a learned potential (OrbMol-v2) plus a model of solvation (3 atoms): 10 s on 4 vCPUs (AMD EPYC).", "def2-TZVPD single points in PySCF, in four functionals in SMD water, and in ωB97M-V also in C-PCM and a vacuum, 4 runs (3 to 17 atoms): 18 to 345 s each on 4 vCPUs (AMD EPYC)."]}